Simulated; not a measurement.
{"formula": "Y3Ni4Ga2", "space_group": "C2/m", "property": "electric field gradients and quadrupole couplings", "method": {"name": "r²SCAN", "program": "our DFT code", "known_error": "In our tests on 74 crystals, 83 quadrupole couplings of various elements lay typically 10% from the measured ones, and within 25% four times in five, though small ones can be far off."}, "notes": ["The gradients are for atoms at rest. Vzz is the tensor's principal value of largest size. A coupling is the size of eQVzz/h, for the isotope's tabulated quadrupole moment Q (Stone, IAEA, INDC(NDS)-0833, 2021). A site's number counts its element's sites in the structure's order."], "caution": "Some of these results are doubtful; see the notes after them.", "values": {"sites": {"Y1": {"Vzz_1e21_V_per_m2": -7.14, "asymmetry": 0.39}, "Y2": {"Vzz_1e21_V_per_m2": 4.86, "asymmetry": 0.76}, "Ni1": {"Vzz_1e21_V_per_m2": 6.15, "asymmetry": 0.59, "isotope": "61Ni", "quadrupole_coupling_size_MHz": 24.1, "highest_NQR_line_MHz": 12.7}, "Ni2": {"Vzz_1e21_V_per_m2": 5.21, "asymmetry": 0.13, "isotope": "61Ni", "quadrupole_coupling_size_MHz": 20.4, "highest_NQR_line_MHz": 10.2}, "Ga": {"Vzz_1e21_V_per_m2": 9.54, "asymmetry": 0.22, "Vzz_axis": "at 84° to its shortest bond (to Ni)", "isotope": "69Ga", "quadrupole_coupling_size_MHz": 39.5, "highest_NQR_line_MHz": 19.9}}}, "structure": {"cell": {"a": 9.705, "b": 4.093, "c": 8.088, "beta": 98.61}, "sites": [["Y", "2a", 0, 0, 0], ["Y", "4i", 0.3759, 0, 0.6198], ["Ni", "4i", 0.0837, 0, 0.6345], ["Ni", "4i", 0.2658, 0, 0.9146], ["Ga", "4i", 0.3204, 0, 0.2178]], "relaxed_in": "r²SCAN", "starting_structure": "a calculated one from the Open Quantum Materials Database"}, "ground_state": {"method": "r²SCAN", "program": "our DFT code", "energy_above_hull_meV_per_atom": 9, "magnetic_order": "none"}, "notes_on_the_results": {"notes": ["By Löwdin's projections, Ga's p orbital along the axis of Vzz holds 0.89 electrons, and the two across it 0.96 each on average. These counts move charge from anions to cations, so they compare only between sites with like neighbours, and to about 0.03 electron. In our tests an imbalance of under 0.2 electron followed the gradient poorly.", "The gradient at Ni1 and Ni2 is less sure than the known error says. In our repeats of gradients over 0.3 × 10²¹ V/m² that passed our other checks, our DFT code's and VASP's sizes differed by over a quarter at 17 of 48 sites of Ni and 12 of 44 of Ir, against 4% of all others.", "At Y1, Y2, Ni1 and Ni2, a coarser mesh of k-points may change the gradient by up to a quarter, or by 0.04 × 10²¹ V/m² where it is small."]}, "run_times": {"this_property": ["Our DFT code, r²SCAN single point with electric field gradients, 2 runs (9 atoms): 24 s (1,280 k-points) and 47 s (2,400 k-points) on 16 vCPUs (AMD EPYC).", "Our DFT code, r²SCAN single point (9 atoms, 576 k-points): 20 s on 16 vCPUs (AMD EPYC).", "Together these used 24 vCPU-minutes."]}}